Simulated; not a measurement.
{"formula": "Ca2LaPt", "space_group": "Pnma", "property": "Bader charges", "method": {"name": "r²SCAN, with Bader's analysis of the density", "program": "our DFT code", "known_error": "In our tests on over 100 crystals, our DFT code's and VASP's mean charges of an element differed by 0.01 e in the median, and by about 0.3 e at most, in perchlorates, where our DFT code's match a calculation with all the electrons."}, "notes": ["A Bader charge is not an oxidation state: in a salt it's usually smaller, and in an alloy it also counts how the atoms share the space.", "Our own script averages the atoms' charges, and gives any maximum of the density on a bond between two like atoms of a non-metal or metalloid to those atoms.", "Electrons between the atoms, as in an electride, count as an atom's unless the density has a maximum there.", "The values leave out spin–orbit coupling."], "caution": "The crystal's structure or ground state is in some doubt; see the notes after the results.", "values": {"mean_charges_e": {"Ca": 1.19, "La": 0.27, "Pt": -2.65}, "mean_basin_volumes_Å3": {"Ca": 18.1, "La": 43.1, "Pt": 46.8}}, "structure": {"cell": {"a": 7.649, "b": 9.935, "c": 6.641}, "sites": [["Ca", "8d", 0.1711, 0.0684, 0.167], ["La", "4c", 0.047, 0.25, 0.6443], ["Pt", "4c", 0.3786, 0.25, 0.4596]], "relaxed_in": "r²SCAN", "starting_structure": "a calculated one from the Alexandria database"}, "ground_state": {"method": "r²SCAN", "program": "our DFT code", "energy_above_hull_meV_per_atom": 44, "magnetic_order": "ferromagnetic", "kind_of_order_is_decided_in_this_method": false}, "notes_on_the_results": {"notes": ["The remaining notes are on the crystal's structure and ground state.", "The magnetic order is undecided, since a rougher run with opposed spins, which are slight within the atomic spheres, ended near or below parallel spins and wasn't followed up. DFT often gives a metal weak moments that the real one lacks, so this one's may not be real."]}, "run_times": {"this_property": ["Our DFT code, r²SCAN single point with Bader charges (16 atoms, 180 k-points, spin-polarised): 1.7 min on 16 vCPUs (Intel Xeon)."]}}